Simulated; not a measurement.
{"formula": "Pd4GaBi5", "space_group": "C2/m", "property": "Bader charges", "method": {"name": "r²SCAN, with Bader's analysis of the density", "program": "our DFT code", "known_error": "In our tests on over 100 crystals, our DFT code's and VASP's mean charges of an element differed by 0.01 e in the median, and by about 0.3 e at most, in perchlorates, where our DFT code's match a calculation with all the electrons."}, "notes": ["Sites are numbered by element in the order of the structure's list, and are given only where an element's atoms differ by 0.05 e or more.", "A Bader charge is not an oxidation state: in a salt it's usually smaller, and in an alloy it also counts how the atoms share the space.", "Our own script averages the atoms' charges, and gives any maximum of the density on a bond between two like atoms of a non-metal or metalloid to those atoms.", "Electrons between the atoms, as in an electride, count as an atom's unless the density has a maximum there.", "The values leave out spin–orbit coupling."], "values": {"mean_charges_e": {"Pd": -0.52, "Ga": 0.53, "Bi": 0.31}, "charges_of_unlike_sites_e": {"Pd1": -0.57, "Pd2": -0.47}, "mean_basin_volumes_Å3": {"Pd": 19.1, "Ga": 13.9, "Bi": 29.8}}, "structure": {"cell": {"a": 17.346, "b": 4.269, "c": 6.867, "beta": 109.8}, "sites": [["Pd", "4i", 0.1372, 0, 0.307], ["Pd", "4i", 0.4827, 0, 0.775], ["Ga", "2a", 0, 0, 0], ["Bi", "2c", 0, 0, 0.5], ["Bi", "4i", 0.3127, 0, 0.4135], ["Bi", "4i", 0.3529, 0, 0.9613]], "relaxed_in": "r²SCAN", "starting_structure": "a calculated one from the Alexandria database"}, "ground_state": {"method": "r²SCAN", "program": "our DFT code", "energy_above_hull_meV_per_atom": 80, "magnetic_order": "none"}, "run_times": {"this_property": ["Our DFT code, r²SCAN single point with Bader charges (10 atoms, 405 k-points): 33 s on 16 vCPUs (Intel Xeon)."]}}